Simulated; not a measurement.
{"material": "Hg₀.₅Zn₀.₅Se₀.₅Te₀.₅/GaSb on GaSb(110)", "family": "junctions between semiconductors of different families", "design": {"substrate": "GaSb", "face": "110", "first": "Hg0.5Zn0.5Se0.5Te0.5", "second": "GaSb"}, "junction": "Hg₀.₅Zn₀.₅Se₀.₅Te₀.₅/GaSb on GaSb(110)", "substrate": "GaSb", "face": "110", "method": "VASP. Each layer is strained to the substrate's lattice and relaxed in r²SCAN+rVV10. Its band edges are HSE06's, plus the shift that spin–orbit coupling gives the valence edge in r²SCAN. A superlattice of the two, relaxed in r²SCAN, lines them up. An alloy's conduction edge is the centre of its lowest unfolded valley. Its valence edge comes from the centre of its cell's three top levels, split again by the standard three-band formula, with its parents' calculated splitting under this strain and the cell's own strength of spin–orbit coupling.", "check_against_measurements": {"summary": "Against 14 measured junctions between families, the barrier for holes missed by 0.38 eV on average and by up to 0.75. Ten have germanium or its tin alloy as one side, six of them from one laboratory, and all ten steps came out too large in size. Only two join a III–V to a II–VI, and both came out about 0.2 eV too small. The other two, with silicon and copper chloride, came out 0.6 eV too small, and silicon-rich layers were left out of these rules after that was seen. Ten were measured on (001), where the offset depends on the interface's make-up, and all were calculated on (110). Barriers for electrons missed by 0.34 on average, their changes were no better than predicting none, and the gaps weren't scored.", "properties": {"barrier for holes": {"bar": "missed, with values 0.38 eV off on average against a bar of 0.34, though its error in a change is 0.17 where predicting no change has 0.49", "least_change_taken_as_resolved": "0.65 eV"}}, "failed": {"barrier for electrons": "an error in a change of 0.34 eV, against a bar of 0.17 and 0.33 for predicting no change"}}, "limits": "The atoms are at rest and the interfaces abrupt. Each layer is taken as coherent and uniform, whether or not it could be grown so. This method's gaps are mostly too small, by up to about 0.3 eV in cubic III–V compounds, 0.5 in cubic II–VI ones and 0.9 in ZnO, so it can close a narrow gap that is really open. Real interfaces between families mix and dope each other, which is left out. Against the centre of the top levels in cells of 256 atoms, in r²SCAN without spin–orbit coupling, an alloy's valence edge was mostly within 0.04 eV, but up to 0.12 too low in alloys of very unlike anions, whose highest, partly localised level lay up to 0.18 above it. The small cell also mixes the valleys, so the conduction edge can lie 0.3 eV above the cell's lowest level, and is then uncertain by about 0.1.", "definition": "A barrier is the step in energy that a carrier meets in passing from the first layer into the second, as the mean of the superlattice's two interfaces. For electrons it is the second layer's conduction edge less the first's, and for holes the first layer's valence edge less the second's.", "barriers_eV": {"HSE06": {"electrons": 0.643, "holes": -0.679}, "HSE06 with spin–orbit coupling": {"electrons": 0.643, "holes": -0.721}}, "alignment_as_calculated": "of type III (a broken gap), with electrons in the first layer and holes in the second, whose edges overlap by 0.05 eV (within the method's error of touching), though its smaller barrier is near enough to zero for the method's error to change the type", "first_layer": {"material": "Hg0.5Zn0.5Se0.5Te0.5", "cell": "one special quasirandom structure of 32 atoms", "unstrained_a_by_Vegards_law_A": 6.109, "mean_strain_in_plane_percent": 0.0, "strain_along_growth_axis_percent": -0.21, "mean_tensile_stress_in_plane_GPa": 0.2, "mean_bond_lengths_A": {"Hg–Se": 2.691, "Hg–Te": 2.796, "Zn–Se": 2.47, "Zn–Te": 2.64}, "band_gap_eV": {"HSE06": 0.851, "HSE06 with spin–orbit coupling": 0.671}, "HSE06_valleys_above_conduction_edge_eV": {"Γ": [0.0], "L": [1.23, 1.3, 1.26, 1.27], "X": [2.17, 2.18, 2.19], "Δ": [2.22, 2.22, 2.18]}, "splitting_of_top_two_valence_bands_from_its_parents_under_this_strain_eV": 0.0, "small_cells_own_highest_level_above_the_valence_edge_eV": 0.065, "structure_before_relaxing": {"cell_A": [[8.639, 0.0, 0.0], [0.0, 12.218, 0.0], [0.0, 0.0, 8.639]], "symbols": ["Hg", "Se", "Hg", "Te", "Zn", "Se", "Zn", "Te", "Hg", "Se", "Zn", "Te", "Hg", "Te", "Zn", "Se", "Zn", "Se", "Hg", "Te", "Zn", "Te", "Hg", "Se", "Hg", "Te", "Hg", "Se", "Zn", "Te", "Zn", "Se"], "positions_A": [[0.0, 0.0, 1.08], [0.0, 1.527, 3.24], [2.16, 3.054, 3.24], [2.16, 4.582, 1.08], [0.0, 0.0, 5.4], [0.0, 1.527, 7.56], [2.16, 3.054, 7.56], [2.16, 4.582, 5.4], [0.0, 6.109, 1.08], [0.0, 7.636, 3.24], [2.16, 9.164, 3.24], [2.16, 10.691, 1.08], [0.0, 6.109, 5.4], [0.0, 7.636, 7.56], [2.16, 9.164, 7.56], [2.16, 10.691, 5.4], [4.32, 0.0, 1.08], [4.32, 1.527, 3.24], [6.48, 3.054, 3.24], [6.48, 4.582, 1.08], [4.32, 0.0, 5.4], [4.32, 1.527, 7.56], [6.48, 3.054, 7.56], [6.48, 4.582, 5.4], [4.32, 6.109, 1.08], [4.32, 7.636, 3.24], [6.48, 9.164, 3.24], [6.48, 10.691, 1.08], [4.32, 6.109, 5.4], [4.32, 7.636, 7.56], [6.48, 9.164, 7.56], [6.48, 10.691, 5.4]]}, "structure_after_relaxing": {"cell_A": [[8.639, 0.0, 0.0], [0.0, 12.218, 0.0], [0.0, 0.0, 8.622]], "symbols": ["Hg", "Se", "Hg", "Te", "Zn", "Se", "Zn", "Te", "Hg", "Se", "Zn", "Te", "Hg", "Te", "Zn", "Se", "Zn", "Se", "Hg", "Te", "Zn", "Te", "Hg", "Se", "Hg", "Te", "Hg", "Se", "Zn", "Te", "Zn", "Se"], "positions_A": [[0.03, 0.0, 1.008], [-0.037, 1.296, 3.38], [2.181, 2.793, 3.283], [2.107, 4.377, 0.986], [0.021, -0.057, 5.42], [0.046, 1.46, 7.365], [2.049, 2.844, 7.486], [2.273, 4.521, 5.481], [0.106, 6.345, 1.133], [0.09, 7.864, 3.311], [2.081, 9.266, 3.414], [2.286, 10.594, 1.11], [-0.006, 6.14, 5.388], [-0.036, 7.982, 7.504], [2.204, 9.335, 7.384], [2.139, 10.775, 5.371], [4.405, -0.069, 1.135], [4.344, 1.186, 3.259], [6.429, 2.856, 3.339], [6.55, 4.574, 1.142], [4.306, -0.158, 5.323], [4.213, 1.339, 7.516], [6.457, 3.01, 7.466], [6.409, 4.654, 5.347], [4.261, 6.169, 0.997], [4.188, 7.674, 3.362], [6.461, 9.288, 3.268], [6.403, 10.758, 0.985], [4.426, 6.059, 5.419], [4.361, 7.824, 7.377], [6.426, 9.48, 7.504], [6.5, 10.873, 5.478]]}}, "second_layer": {"material": "GaSb", "cell": "four atoms", "unstrained_a_by_Vegards_law_A": 6.109, "mean_strain_in_plane_percent": 0.0, "strain_along_growth_axis_percent": 0.0, "mean_tensile_stress_in_plane_GPa": -0.1, "mean_bond_lengths_A": {"Ga–Sb": 2.645}, "band_gap_eV": {"HSE06": 0.815, "HSE06 with spin–orbit coupling": 0.593}, "HSE06_valleys_above_conduction_edge_eV": {"Γ": [-0.0], "L": [0.19, 0.19, 0.19, 0.19], "Δ": [0.55, 0.55, 0.55], "X": [0.6, 0.6, 0.6]}, "r2SCAN_splitting_of_top_two_valence_bands_eV": 0.0, "structure_before_relaxing": {"cell_A": [[4.32, 0.0, 0.0], [0.0, 6.109, 0.0], [0.0, 0.0, 4.32]], "symbols": ["Ga", "Sb", "Ga", "Sb"], "positions_A": [[0.0, 0.0, 1.08], [0.0, 1.527, 3.24], [2.16, 3.054, 3.24], [2.16, 4.582, 1.08]]}, "structure_after_relaxing": {"cell_A": [[4.32, 0.0, 0.0], [0.0, 6.109, 0.0], [0.0, 0.0, 4.32]], "symbols": ["Ga", "Sb", "Ga", "Sb"], "positions_A": [[0.0, 0.0, 1.08], [0.0, 1.527, 3.24], [2.16, 3.054, 3.24], [2.16, 4.582, 1.08]]}}, "superlattice_before_relaxing": {"cell_A": [[8.639, 0.0, 0.0], [0.0, 12.218, 0.0], [0.0, 0.0, 34.522]], "symbols": ["Hg", "Se", "Hg", "Te", "Zn", "Se", "Zn", "Te", "Hg", "Se", "Zn", "Te", "Hg", "Te", "Zn", "Se", "Zn", "Se", "Hg", "Te", "Zn", "Te", "Hg", "Se", "Hg", "Te", "Hg", "Se", "Zn", "Te", "Zn", "Se", "Hg", "Se", "Hg", "Te", "Zn", "Se", "Zn", "Te", "Hg", "Se", "Zn", "Te", "Hg", "Te", "Zn", "Se", "Zn", "Se", "Hg", "Te", "Zn", "Te", "Hg", "Se", "Hg", "Te", "Hg", "Se", "Zn", "Te", "Zn", "Se", "Ga", "Sb", "Ga", "Sb", "Ga", "Sb", "Ga", "Sb", "Ga", "Sb", "Ga", "Sb", "Ga", "Sb", "Ga", "Sb", "Ga", "Sb", "Ga", "Sb", "Ga", "Sb", "Ga", "Sb", "Ga", "Sb", "Ga", "Sb", "Ga", "Sb", "Ga", "Sb", "Ga", "Sb", "Ga", "Sb", "Ga", "Sb", "Ga", "Sb", "Ga", "Sb", "Ga", "Sb", "Ga", "Sb", "Ga", "Sb", "Ga", "Sb", "Ga", "Sb", "Ga", "Sb", "Ga", "Sb", "Ga", "Sb", "Ga", "Sb", "Ga", "Sb", "Ga", "Sb"], "positions_A": [[0.03, 0.0, 1.008], [8.603, 1.296, 3.38], [2.181, 2.793, 3.283], [2.107, 4.377, 0.986], [0.021, 12.161, 5.42], [0.046, 1.46, 7.365], [2.049, 2.844, 7.486], [2.273, 4.521, 5.481], [0.106, 6.345, 1.133], [0.09, 7.864, 3.311], [2.081, 9.266, 3.414], [2.286, 10.594, 1.11], [8.634, 6.14, 5.388], [8.603, 7.982, 7.504], [2.204, 9.335, 7.384], [2.139, 10.775, 5.371], [4.405, 12.149, 1.135], [4.344, 1.186, 3.259], [6.429, 2.856, 3.339], [6.55, 4.574, 1.142], [4.306, 12.06, 5.323], [4.213, 1.339, 7.516], [6.457, 3.01, 7.466], [6.409, 4.654, 5.347], [4.261, 6.169, 0.997], [4.188, 7.674, 3.362], [6.461, 9.288, 3.268], [6.403, 10.758, 0.985], [4.426, 6.059, 5.419], [4.361, 7.824, 7.377], [6.426, 9.48, 7.504], [6.5, 10.873, 5.478], [0.03, 0.0, 9.629], [8.603, 1.296, 12.002], [2.181, 2.793, 11.904], [2.107, 4.377, 9.607], [0.021, 12.161, 14.042], [0.046, 1.46, 15.987], [2.049, 2.844, 16.108], [2.273, 4.521, 14.103], [0.106, 6.345, 9.755], [0.09, 7.864, 11.933], [2.081, 9.266, 12.036], [2.286, 10.594, 9.732], [8.634, 6.14, 14.01], [8.603, 7.982, 16.125], [2.204, 9.335, 16.005], [2.139, 10.775, 13.993], [4.405, 12.149, 9.756], [4.344, 1.186, 11.88], [6.429, 2.856, 11.96], [6.55, 4.574, 9.764], [4.306, 12.06, 13.945], [4.213, 1.339, 16.138], [6.457, 3.01, 16.088], [6.409, 4.654, 13.969], [4.261, 6.169, 9.619], [4.188, 7.674, 11.984], [6.461, 9.288, 11.889], [6.403, 10.758, 9.606], [4.426, 6.059, 14.041], [4.361, 7.824, 15.998], [6.426, 9.48, 16.126], [6.5, 10.873, 14.099], [0.0, -0.0, 18.323], [0.0, 1.527, 20.483], [2.16, 3.054, 20.483], [2.16, 4.582, 18.323], [0.0, -0.0, 22.643], [0.0, 1.527, 24.803], [2.16, 3.054, 24.803], [2.16, 4.582, 22.643], [0.0, -0.0, 26.962], [0.0, 1.527, 29.122], [2.16, 3.054, 29.122], [2.16, 4.582, 26.962], [0.0, -0.0, 31.282], [0.0, 1.527, 33.442], [2.16, 3.054, 33.442], [2.16, 4.582, 31.282], [0.0, 6.109, 18.323], [0.0, 7.636, 20.483], [2.16, 9.164, 20.483], [2.16, 10.691, 18.323], [0.0, 6.109, 22.643], [0.0, 7.636, 24.803], [2.16, 9.164, 24.803], [2.16, 10.691, 22.643], [0.0, 6.109, 26.962], [0.0, 7.636, 29.122], [2.16, 9.164, 29.122], [2.16, 10.691, 26.962], [0.0, 6.109, 31.282], [0.0, 7.636, 33.442], [2.16, 9.164, 33.442], [2.16, 10.691, 31.282], [4.32, -0.0, 18.323], [4.32, 1.527, 20.483], [6.48, 3.054, 20.483], [6.48, 4.582, 18.323], [4.32, -0.0, 22.643], [4.32, 1.527, 24.803], [6.48, 3.054, 24.803], [6.48, 4.582, 22.643], [4.32, -0.0, 26.962], [4.32, 1.527, 29.122], [6.48, 3.054, 29.122], [6.48, 4.582, 26.962], [4.32, -0.0, 31.282], [4.32, 1.527, 33.442], [6.48, 3.054, 33.442], [6.48, 4.582, 31.282], [4.32, 6.109, 18.323], [4.32, 7.636, 20.483], [6.48, 9.164, 20.483], [6.48, 10.691, 18.323], [4.32, 6.109, 22.643], [4.32, 7.636, 24.803], [6.48, 9.164, 24.803], [6.48, 10.691, 22.643], [4.32, 6.109, 26.962], [4.32, 7.636, 29.122], [6.48, 9.164, 29.122], [6.48, 10.691, 26.962], [4.32, 6.109, 31.282], [4.32, 7.636, 33.442], [6.48, 9.164, 33.442], [6.48, 10.691, 31.282]]}, "superlattice_after_relaxing": {"cell_A": [[8.639, 0.0, 0.0], [0.0, 12.218, 0.0], [0.0, 0.0, 34.522]], "symbols": ["Hg", "Se", "Hg", "Te", "Zn", "Se", "Zn", "Te", "Hg", "Se", "Zn", "Te", "Hg", "Te", "Zn", "Se", "Zn", "Se", "Hg", "Te", "Zn", "Te", "Hg", "Se", "Hg", "Te", "Hg", "Se", "Zn", "Te", "Zn", "Se", "Hg", "Se", "Hg", "Te", "Zn", "Se", "Zn", "Te", "Hg", "Se", "Zn", "Te", "Hg", "Te", "Zn", "Se", "Zn", "Se", "Hg", "Te", "Zn", "Te", "Hg", "Se", "Hg", "Te", "Hg", "Se", "Zn", "Te", "Zn", "Se", "Ga", "Sb", "Ga", "Sb", "Ga", "Sb", "Ga", "Sb", "Ga", "Sb", "Ga", "Sb", "Ga", "Sb", "Ga", "Sb", "Ga", "Sb", "Ga", "Sb", "Ga", "Sb", "Ga", "Sb", "Ga", "Sb", "Ga", "Sb", "Ga", "Sb", "Ga", "Sb", "Ga", "Sb", "Ga", "Sb", "Ga", "Sb", "Ga", "Sb", "Ga", "Sb", "Ga", "Sb", "Ga", "Sb", "Ga", "Sb", "Ga", "Sb", "Ga", "Sb", "Ga", "Sb", "Ga", "Sb", "Ga", "Sb", "Ga", "Sb", "Ga", "Sb", "Ga", "Sb"], "positions_A": [[0.005, 0.073, 0.941], [8.593, 1.122, 3.454], [2.178, 2.576, 3.317], [2.138, 4.361, 1.132], [0.024, 12.002, 5.498], [0.047, 1.317, 7.427], [2.049, 2.707, 7.507], [2.267, 4.365, 5.487], [0.07, 6.301, 1.006], [0.092, 7.7, 3.309], [2.082, 9.098, 3.457], [2.247, 10.555, 1.194], [8.628, 5.989, 5.392], [8.606, 7.81, 7.53], [2.207, 9.166, 7.407], [2.142, 10.619, 5.41], [4.409, 12.099, 1.085], [4.357, 1.011, 3.297], [6.433, 2.69, 3.329], [6.528, 4.445, 1.14], [4.308, 11.915, 5.381], [4.214, 1.202, 7.558], [6.455, 2.882, 7.463], [6.4, 4.504, 5.334], [4.299, 6.168, 0.917], [4.2, 7.536, 3.395], [6.478, 9.133, 3.334], [6.414, 10.643, 1.028], [4.415, 5.912, 5.44], [4.36, 7.65, 7.429], [6.426, 9.303, 7.539], [6.501, 10.723, 5.532], [0.033, -0.143, 9.69], [8.595, 1.139, 12.077], [2.174, 2.624, 11.916], [2.122, 4.231, 9.638], [0.024, 12.016, 14.124], [0.066, 1.363, 16.102], [2.05, 2.864, 16.253], [2.249, 4.367, 14.104], [0.123, 6.194, 9.795], [0.083, 7.721, 11.971], [2.08, 9.111, 12.052], [2.282, 10.436, 9.753], [8.605, 5.966, 14.01], [8.631, 7.758, 16.194], [2.201, 9.252, 16.09], [2.135, 10.612, 14.021], [4.402, 11.986, 9.788], [4.342, 1.021, 11.904], [6.418, 2.7, 11.981], [6.567, 4.414, 9.786], [4.303, 11.902, 13.971], [4.231, 1.353, 16.06], [6.505, 3.061, 16.305], [6.393, 4.487, 13.99], [4.286, 6.017, 9.697], [4.197, 7.537, 12.055], [6.464, 9.161, 11.896], [6.406, 10.609, 9.624], [4.41, 5.884, 14.086], [4.335, 7.635, 16.099], [6.44, 9.278, 16.14], [6.504, 10.705, 14.133], [0.025, 0.073, 18.245], [0.01, 1.66, 20.389], [2.152, 3.211, 20.474], [2.142, 4.599, 18.238], [-0.004, 0.134, 22.559], [-0.003, 1.662, 24.73], [2.16, 3.184, 24.787], [2.163, 4.72, 22.638], [0.0, 0.147, 26.895], [-0.002, 1.683, 29.048], [2.152, 3.218, 29.112], [2.156, 4.724, 26.938], [-0.007, 0.136, 31.182], [-0.017, 1.678, 33.299], [2.204, 3.082, 33.363], [2.17, 4.736, 31.289], [0.058, 6.213, 18.373], [0.016, 7.779, 20.49], [2.158, 9.317, 20.455], [2.166, 10.744, 18.243], [-0.0, 6.238, 22.636], [-0.001, 7.788, 24.776], [2.16, 9.313, 24.777], [2.164, 10.839, 22.615], [0.001, 6.254, 26.923], [-0.001, 7.769, 29.086], [2.153, 9.307, 29.111], [2.156, 10.834, 26.945], [-0.01, 6.251, 31.25], [-0.027, 7.863, 33.339], [2.168, 9.293, 33.376], [2.171, 10.869, 31.254], [4.315, 0.028, 18.362], [4.314, 1.679, 20.436], [6.491, 3.183, 20.499], [6.5, 4.763, 18.398], [4.325, 0.146, 22.6], [4.323, 1.66, 24.775], [6.479, 3.19, 24.802], [6.479, 4.714, 22.65], [4.317, 0.144, 26.943], [4.311, 1.69, 29.097], [6.476, 3.204, 29.11], [6.48, 4.729, 26.949], [4.326, 0.182, 31.263], [4.328, 1.526, 33.528], [6.425, 3.116, 33.381], [6.464, 4.727, 31.278], [4.269, 6.172, 18.341], [4.311, 7.78, 20.441], [6.491, 9.301, 20.433], [6.491, 10.785, 18.256], [4.322, 6.248, 22.599], [4.321, 7.787, 24.749], [6.479, 9.316, 24.782], [6.477, 10.822, 22.605], [4.316, 6.248, 26.89], [4.313, 7.782, 29.037], [6.478, 9.296, 29.108], [6.481, 10.837, 26.95], [4.324, 6.267, 31.185], [4.327, 7.815, 33.306], [6.448, 9.366, 33.44], [6.466, 10.858, 31.251]]}, "run_times": ["r²SCAN+rVV10 relaxation of a strained layer in VASP, 2 runs (4 to 32 atoms): 118 to 4,665 s each on 16 vCPUs (AMD EPYC).", "r²SCAN and HSE06 levels of a strained layer in VASP, 2 runs (4 to 32 atoms): 167 to 1,896 s each on 16 vCPUs (AMD EPYC, Intel Xeon).", "r²SCAN levels of a strained layer, without and with spin–orbit coupling, in VASP, 2 runs (4 to 32 atoms): 142 to 1,173 s each on 16 vCPUs (AMD EPYC).", "r²SCAN relaxation of the superlattice in VASP, 2 runs (128 atoms): 4,186 to 4,555 s each on 60 vCPUs (AMD EPYC)."]}